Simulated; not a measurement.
{"step": "COH* → CO* + H*", "face": "NiSi(010)", "about": "Part of a network of reactions for the thermal atomic layer deposition of NiSi on itself. The slab was cut from the crystal at rev-vdW-DF2's lattice (a = 5.156, b = 3.364, c = 5.600 Å), and is 6.7 Å thick, with its lowest 40% of atoms held and Ni and Si outermost. In rev-vdW-DF2 its surface energy is 16% above that of the lowest face that was tried, (111), at chemical potentials midway between those of the film's equilibria with its two neighbouring solids. In rev-vdW-DF2's tests of this slab with Cl, CO and an adatom, a finer k-mesh than the energies' moved an energy of adsorption by up to 0.01 eV (0.9%), a wider cell (where the site was the same) by 0.05 eV (3.9%), and more held layers by 0.03 eV (2.3%), where the percentages are of those energies' mean size. Large adsorbates in the wide cell also shift the top atoms sideways, by up to 0.5 Å, which those tests don't cover. ", "method": "Plane-wave PAW DFT in our DFT code. rev-vdW-DF2 made the structures and vibrations, from starts that learned potentials proposed, and r²SCAN+rVV10, optB88-vdW and RPBE are single points on those structures. optB88-vdW is close kin to rev-vdW-DF2, so their agreement shows little, and RPBE has no dispersion, so it binds large fragments too weakly. A star marks what is adsorbed. Each fragment is alone in its cell on a clean face, where a film that grows is crowded and rough. Energies are electronic, with no zero-point energy unless they say so. The slab is Ni40Si40, with its lowest 32 atoms held, in a cell of 1.16 nm² by 22.5 Å, with a dipole correction. Its k-mesh is 2×2 shifted for structures and 3×3 shifted for energies, which are extrapolated from a Gaussian smearing of 0.2 eV. Each energy had a search for lower electronic states. rev-vdW-DF2's also tested for a magnet, and the other methods have spin only where it found one. Wavenumbers are with the slab held still, so by the reduced mass the stretch of a bond to one of its atoms is too low, by up to about half where that atom is much the lighter. Reactants and products are each at their lowest found, and apart, from runs that aren't among those timed here. Atoms count as bonded within 1.22 times the sum of their covalent radii plus 0.1 Å, and hollows of different stacking aren't told apart.", "search": "The learned potential PET-MAD began 18 scans and 40 guesses with the bonds half made, and refined the lowest, which it also tried at 24 other places. Another learned potential climbed from 32 copies of the lowest tops. DFT tried 3 of the lowest paths, and a lower one may exist. Moves between sites and conformers are taken to be faster than the step. One calculator jumped between all these structures, which is the likely cause of any warning on its trajectory's energy.", "known_errors": ["Against 15 barriers of small molecules on Ru, Rh, Ir and NiAl, derived from measurements (three are those of functionals that match molecular beams, one of them RPBE), the mean absolute error was 0.41 eV (46% of the mean size) in rev-vdW-DF2, 0.50 (55%) in r²SCAN+rVV10, 0.35 (39%) in optB88-vdW and 0.16 (18%) in RPBE. On average rev-vdW-DF2 put the 7 from the gas 0.56 eV (77%) too low, the 5 splittings on the surface 0.29 eV (31%) too low and the 3 recombinations 0.28 eV (22%) too high. In rev-vdW-DF2, 29 differences between them of over 0.2 eV (0.87 on average) were 58% off, and 86% had the right sign. So rev-vdW-DF2 missed our pass mark (0.2 eV and 25%, with differences under 50% off and 85% right in sign). RPBE met it. Trends between faces are barely tested. No measured case had a halogen, a precursor or a large ligand, or was on Mo or a silicide.", "A random 162 steps were searched again on PET-MAD alone, about three times as hard and from another seed. In rev-vdW-DF2 its top was over 0.1 eV lower (about 14% of a typical barrier) in 24, and that much higher in 11. Only 10 of the lower ones were converged saddles that lead to the products, and those were at most 0.5 eV lower.", "As a test of the program alone, VASP made r²SCAN+rVV10 single points on the same structures for 1099 steps of smaller fragments without spin. Its barriers differed from our DFT code's by a mean 0.004 eV (0.6% of their mean size), and by at most 0.03."], "outcome": "The top is a saddle that was converged on DFT's forces, with a negative curvature along its mode. DFT relaxations from its two sides gave the structures before and after it. Those could stop at 0.05 eV/Å, so either may be a shelf and no true minimum.", "top_above_the_reactants_eV": {"rev-vdW-DF2": 0.49, "r²SCAN+rVV10": 0.48, "optB88-vdW": 0.51, "RPBE": 0.62, "range": "0.14 eV, 27% of their mean size (0.03 eV without RPBE)"}, "reaction_energy_eV": {"rev-vdW-DF2": -0.73, "r²SCAN+rVV10": -0.77, "optB88-vdW": -0.78, "RPBE": -0.83, "range": "0.10 eV, 13% of their mean size (0.05 eV without RPBE)", "signs": "agree"}, "rates": {"about": "By transition-state theory, at kT/h over the highest in free energy of the top and the two sides, with no tunnelling, diffusion or count of equivalent paths. Where two fragments meet, a constant is per site, and is to be multiplied by both coverages. The adsorbate's atoms vibrate harmonically on a rigid slab, with imaginary modes and those under 50 cm⁻¹ raised to that, which understates the entropy of what is loosely bound.", "°C": [200, 300, 400], "forward": {"rev-vdW-DF2_zero_point_change_to_the_top_eV": -0.17, "rev-vdW-DF2_prefactor_over_the_top_at_300_°C_per_s": "2.4e+12", "log10_rate_constant_per_s": {"rev-vdW-DF2": [9.0, 9.6, 10.0], "r²SCAN+rVV10": [9.1, 9.7, 10.1], "optB88-vdW": [8.7, 9.4, 9.8], "RPBE": [7.5, 8.4, 9.0], "range": [1.6, 1.3, 1.1], "range_without_RPBE": [0.4, 0.3, 0.3]}}, "backward": {"rev-vdW-DF2_zero_point_change_to_the_top_eV": -0.08, "rev-vdW-DF2_prefactor_over_the_top_at_300_°C_per_s": "4.0e+11", "log10_rate_constant_per_s": {"rev-vdW-DF2": [-0.5, 1.6, 3.1], "r²SCAN+rVV10": [-0.8, 1.3, 2.9], "optB88-vdW": [-1.4, 0.9, 2.5], "RPBE": [-3.0, -0.5, 1.3], "range": [2.5, 2.1, 1.8], "range_without_RPBE": [0.9, 0.7, 0.6]}}}, "in_rev-vdW-DF2": {"apart": {"COH*": "C to 1 Ni and 2 Si", "CO*": "C to 1 Ni", "H*": "H to 1 Si"}, "along_the_path": {"before": {"eV_against_the_top_on_the_structures_mesh": -0.49, "parting_O2–H3_Å": 0.99, "bonded": "C to 1 Ni and 2 Si; O to 1 Ni"}, "top": {"eV_against_the_top_on_the_structures_mesh": 0.0, "parting_O2–H3_Å": 1.36, "bonded": "C to 1 Ni and 2 Si; O to 1 Ni; H to 1 Si"}, "after": {"eV_against_the_top_on_the_structures_mesh": -0.94, "parting_O2–H3_Å": 2.98, "bonded": "C to 1 Ni and 2 Si; O to 1 Ni; H to 1 Si"}}, "at_the_top": {"bonds_to_the_slab_Å": {"C1–Si(s)": [1.9, 1.93], "C1–Ni(s)": [2.3], "O2–Ni(s)": [2.08], "H3–Si(s)": [1.78]}, "own_bonds_Å": {"C1–O2": 1.33}, "bader_charge_e": -1.56, "bader_charges_e": {"C1": -0.65, "O2": -1.0, "H3": 0.09}, "work_function_eV": {"clean": 5.01, "with_it": 5.04}, "d_band_centre_of_the_bonded_atoms_when_clean_eV": -1.77, "largest_move_of_a_slab_atom_Å": 0.15, "wavenumbers_cm-1": "1392i 252 316 332 417 655 861 1080 1171", "structure_Å": "C1 0.00 0.00 0.82; O2 -0.87 0.71 1.53; H3 -0.67 2.03 1.28; Si(s) 1.49 0.84 -0.01; Si(s) -0.55 -1.71 0.14; Ni(s) -2.14 0.10 0.00; Si(s) -0.66 3.38 0.12"}}, "run_times": ["a search for a fragment's poses with the learned potential PET-MAD (83 atoms): 269 s on 16 vCPUs (AMD EPYC).", "a search for a step's saddles with the learned potential PET-MAD (83 atoms): 1,964 s on 16 vCPUs (Intel Xeon).", "rev-vdW-DF2 search for a saddle and its ends in our DFT code, with the learned potential PET-MAD choosing the steps (83 atoms): 1,227 s on 16 vCPUs (Intel Xeon).", "rev-vdW-DF2 relaxation of a slab in our DFT code (80 atoms): 40 s on 16 vCPUs (Intel Xeon).", "rev-vdW-DF2 single point on a slab in our DFT code, with a search for lower electronic states, 3 runs (80 to 83 atoms): 25 to 374 s each on 16 vCPUs (AMD EPYC, Intel Xeon).", "r²SCAN+rVV10 single point on a slab in our DFT code, with a search for lower electronic states, 2 runs (80 to 83 atoms): 123 to 243 s each on 16 vCPUs (AMD EPYC, Intel Xeon).", "optB88-vdW single point on a slab in our DFT code, with a search for lower electronic states, 2 runs (80 to 83 atoms): 48 to 51 s each on 16 vCPUs (AMD EPYC, Intel Xeon).", "RPBE single point on a slab in our DFT code, with a search for lower electronic states, 2 runs (80 to 83 atoms): 28 to 51 s each on 16 vCPUs (AMD EPYC).", "searches for saddles and their ends with a learned potential, and not DFT (83 atoms): 12 s on one shared H100.", "rev-vdW-DF2 force constants of an adsorbate by finite differences in our DFT code (83 atoms): 221 s on 16 vCPUs (AMD EPYC)."]}